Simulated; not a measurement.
{"formula": "Sc3SeS2", "space_group": "Immm", "property": "phonon-limited electrical resistivity", "method": {"name": "An attempt at harmonic phonons and their coupling to the electrons by linear response in r²SCAN, without spin–orbit coupling, and then at the Boltzmann equation, whose result our own script scales to the converged plasma energy", "program": "dft", "known_error": "In our tests, several metals that have been made had an imaginary phonon in PBEsol, and of the 48 that didn't, three had one in r²SCAN."}, "notes": ["Se and S are ordered here on sites with like surroundings, over which a real sample may mix them at random. The resistivity is the ordered model's. Scattering by disorder is left out, and can far outweigh the phonons', so the disordered alloy's may be many times higher.", "The DFT code relaxed the crystal again in r²SCAN, where its volume is the same. Linear response gave its harmonic phonons and their coupling to the electrons, on a mesh that stands for a supercell 11 Å wide. The electrons' smearing of 0.4 eV, with which the phonons were calculated, can hide a weak charge-density wave. For the sums over the Fermi surface, the phonons and their coupling were interpolated onto a much denser mesh.", "Spin fluctuations are left out, and if they are strong here they would add to the resistivity."], "caution": "Some of these results are doubtful; see the notes after them.", "values": {"resistivity_300K_microohm_cm": null}, "structure": {"cell": {"a": 3.742, "b": 5.292, "c": 11.253}, "sites": [["Sc", "2a", 0, 0, 0], ["Sc", "4i", 0, 0, 0.3193], ["Se", "2d", 0.5, 0, 0.5], ["S", "4j", 0.5, 0, 0.1632]], "relaxed_in": "r²SCAN", "starting_structure": "a calculated one from the Alexandria database"}, "ground_state": {"method": "r²SCAN", "program": "dft", "energy_above_hull_meV_per_atom": 53, "magnetic_order": "none"}, "notes_on_the_results": {"notes": ["No value is given. In r²SCAN it has an imaginary harmonic phonon, of 5.7i meV at q = (0.5, 0.5, 0) in the reciprocal axes of the cell that is given. The crystal may distort, or be held by its atoms' own motion, or the functional may be wrong. In that phonon, Sc has 100% of the atoms' mean square displacement. That displacement is 50% along a and 50% along b. Of the mean square motion between Sc and its nearest neighbours (S and Se), 33% is along the bonds and the rest across them. The run stops at the first phonon past about 2.5i meV, so any that it hadn't reached may be more strongly imaginary. There were 2 runs, in which the phonons' mesh, the k-points and the Fermi surface's mesh stood for supercells of the following widths. At 11, 34 and 90 Å, some phonons came out imaginary between the calculated wavevectors, and λ was 0.76. At 13, 39 and 104 Å, a calculated phonon was imaginary, at 5.7i meV. The last run that gave numbers is the one at 11, 34 and 90 Å.", "The run's numbers follow all the same. They may be far off.", "By the Boltzmann equation, phonons give a perfect crystal 42.0 μΩ cm at 300 K, as the inverse of its mean conductivity. It is 37.1 along a, 33.0 along b and 70.7 along c.", "Carriers, in r²SCAN: a plasma energy of 5.25 eV, 0.53 states per eV per atom at the Fermi level, and a root mean square speed of 0.61 × 10⁶ m/s. The plasma energy is a root mean square over directions. It is 5.45 along a, 6.23 along b and 3.77 along c.", "Scattering: λ = 0.76, and λ_tr = 1.02 with each collision counted by how much it turns the current. Half of λ_tr comes from phonons under 14.9 meV. The lifetime, by Drude's formula, is 4.23 fs.", "In μΩ cm, the resistivity is 1207 λ_tr over the square of the plasma energy in eV, times 0.96 for how fully 300 K excites the phonons, and times 0.98 for the rest: the current favours the states that scatter least, and the bands change within kT of the Fermi level. With only the temperature and the phonons' excitation changed, as in Ziman's formula, it rises by 0.359% per K at 300 K, and falls to 6.98 μΩ cm at 77 K, where that formula errs high. Half of the resistivity at 77 K comes from phonons under 13.3 meV.", "The mean free path, weighted by the current, is 2.86 nm. That is so short that a real crystal's resistivity would begin to saturate, below this value. A square wire 8 nm wide along b, the best of three directions at right angles, would have 39.4 μΩ cm, if its walls scatter every electron diffusely. Wires in other directions may differ: in our two tests on cubic metals, they gave up to 7% more in NiAl, and about twice as much in ReO₃.", "By Drude's formula, the resistivity is scaled from the plasma energy on the Fermi surface's mesh to the converged one. The mean free path isn't scaled, and its change with the mesh isn't given. With an eighth of the points on the mesh for the Fermi surface, the resistivity comes out 2% lower, and changes by up to 2% along single directions, and the wire's differs by 2%. The full mesh's density of states is within 3% of the converged one. These numbers are from the run at 11, 34 and 90 Å. The phonons were calculated directly at none of the wavevectors that would double the primitive cell, so an instability there could be missed. The usual correction of the interpolated phonons, from a finer mesh of k-points, couldn't be had, so they are interpolated plainly, which can put λ a fifth or more off."]}, "run_times": {"this_property": ["r²SCAN single point, 2 runs (6 atoms): 3 s (72 k-points) and 7 s (960 k-points) on 4 vCPUs (AMD EPYC 9R45).", "r²SCAN relaxation (6 atoms, 320 k-points, 2 steps): 28 s on 4 vCPUs (AMD EPYC 7R43).", "r²SCAN DFPT electron–phonon coupling with its ground state, Boltzmann resistivity and Eliashberg equations (6 atoms, 243 k-points, 9-point q-mesh, 4,608-point fine k- and q-mesh): 80 min on 16 vCPUs (Intel Xeon).", "r²SCAN DFPT electron–phonon coupling with its ground state, Boltzmann resistivity and Eliashberg equations, stopped early after an imaginary phonon (6 atoms, 432 k-points, 16-point q-mesh): 19 min on 60 vCPUs (AMD EPYC).", "Together these used 40 vCPU-hours."]}}